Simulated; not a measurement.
{"formula": "Y4Fe3Al16", "space_group": "P4/mmm", "property": "relaxed structure and formation energy", "method": {"name": "r²SCAN", "program": "dft", "known_error": "On magnetic metals in our tests, it missed measured formation enthalpies by 0.08 eV per atom and volumes by 2% on average. Its competing phases and elements may have used any of our builds. Put on one zero, their energies agreed within 0.13 meV per atom in nine of ten, but about one magnetic run in fifty ended in another state."}, "notes": ["A learned potential took the relaxation's first steps, and DFT finished it. No distortion of lower symmetry was looked for, except any that an order of spins or orbitals brings, so the crystal may be unstable against one.", "The hull is built from a list of measured and predicted phases of these elements, in the same method. Most of those were relaxed by a learned potential and then loosely by DFT, which in a few left the potential's cell as it was.", "In our tests the cohesive energies of 22 transition metals missed by 0.4 eV per atom on average, and a compound carries its elements' errors in proportion.", "The states at the Fermi level are averaged over about 0.1 eV.", "A label such as Fe1 counts that element's sites, in the structure's order.", "The formation energy is relative to hcp Y (ferromagnetic in r²SCAN, unlike the real metal; the moments lower that metal by about 40 meV per Y atom), ferromagnetic bcc Fe and fcc Al.", "Our list of phases has no other structure of this formula, so none was compared.", "r²SCAN puts the magnetic metals Cr, Fe and Co too low in energy beside many of their compounds, so one that has been made can seem unstable, most of all where that element is among its competing phases. In our tests, the formation energies of CoSb, Co₂P, Zr₂Co, HfCo₂, FeGe, FeSi and Cr₃Si lay about 0.1 to 0.2 eV per atom above measured ones, but those of Pt's alloys with Cr or Fe (CrPt₃, FePt, FePt₃ and Fe₃Pt) lay about as far below.", "r²SCAN can give a metal moments that are too large, or that the real one lacks, and can choose the wrong order."], "values": {"formation_energy_eV_per_atom": -0.383, "energy_above_hull_meV_per_atom": 44, "cohesive_energy_eV_per_atom": 4.21, "band_gap_eV": 0.0, "states_at_fermi_level_per_eV_per_atom": 0.32, "unenhanced_sommerfeld_coefficient_mJ_per_K2_per_mol_of_atoms": 0.75, "density_g_per_cm3": 3.87, "volume_Å3_per_atom": 17.79, "magnetic_order": "antiferromagnetic", "kind_of_order_is_decided_in_this_method": true, "net_moment_μB_per_formula_unit": 0.0, "dimensions_of_bonding": 3, "is_polar": false, "nearest_neighbours_Å": {"Fe–Al": 2.38, "Al–Al": 2.6, "Y–Al": 3.02}, "neighbours": {"Y": "12 Al at 3.02 to 3.05 Å", "Fe1": "6 Al (4 at 2.38 and 2 at 2.41 Å) [octahedron]", "Fe2": "8 Al at 2.50 Å [cube]", "Al1 and Al3": "1 Fe at 2.38 to 2.41 Å, 4 Al at 2.67 to 2.88 Å and 4 Y at 3.03 to 3.04 Å", "Al2": "8 Al (4 at 2.88 and 4 at 3.02 Å) and 4 Y at 3.02 Å [cuboctahedron]", "Al4": "2 Fe at 2.50 Å, 7 Al at 2.60 to 3.03 Å and 2 Y at 3.05 Å"}, "shortest_distances_of_other_pairs_Å": {"Y–Fe": 3.47}, "lowest_mixture_of_other_formulas": [{"formula": "YFe3Al9", "space_group": "C2/m", "share_of_atoms": 0.565, "formation_energy_eV_per_atom": -0.344, "structure_is_from": "the Materials Project"}, {"formula": "YAl2", "space_group": "Fd-3m", "share_of_atoms": 0.261, "formation_energy_eV_per_atom": -0.581, "structure_is_from": "the Materials Project"}, {"formula": "YAl3", "space_group": "P6_3/mmc", "share_of_atoms": 0.174, "formation_energy_eV_per_atom": -0.468, "structure_is_from": "the Materials Project"}], "energy_above_that_mixture_meV_per_atom": 44}, "structure": {"cell": {"a": 6.045, "c": 11.198}, "sites": [["Y", "4i", 0, 0.5, 0.1902], ["Fe", "1a", 0, 0, 0], ["Fe", "2e", 0, 0.5, 0.5], ["Al", "2g", 0, 0, 0.2154], ["Al", "2h", 0.5, 0.5, 0.1943], ["Al", "4j", 0.2789, 0.2789, 0], ["Al", "8r", 0.2497, 0.2497, 0.384]], "relaxed_in": "r²SCAN", "before_relaxation": {"source": "a calculated one from the Alexandria database", "space_group": "P4/mmm", "cell": {"a": 6.03, "c": 11.239}, "sites": [["Y", "4i", 0, 0.5, 0.192], ["Fe", "1a", 0, 0, 0], ["Fe", "2e", 0, 0.5, 0.5], ["Al", "2g", 0, 0, 0.2117], ["Al", "2h", 0.5, 0.5, 0.1951], ["Al", "4j", 0.2755, 0.2755, 0], ["Al", "8r", 0.2484, 0.2484, 0.3858]]}}, "notes_on_the_results": {"notes": ["The relaxed crystal is itself among the listed phases, one from Alexandria."]}, "run_times": {"relaxation_and_ground_state": ["The learned potential PET-OMat, first guess at the structure, which DFT may not use (23 atoms): 12 s on 4 vCPUs (Intel Xeon).", "r²SCAN single point, 2 runs (23 atoms): 17 s (128 k-points, light settings) and 24 s (32 k-points, spin-polarised) on 4 vCPUs (AMD EPYC).", "r²SCAN single point, 16 runs (spin-polarised): from 10 s (23 atoms, 100 k-points, light settings) to 58 s (46 atoms, 128 k-points) on 16 vCPUs, summing to 7.3 min.", "r²SCAN relaxation, 3 runs (spin-polarised): from 20 s (23 atoms, 100 k-points, 5 steps) to 54 s (46 atoms, 128 k-points, 5 steps) on 16 vCPUs (AMD EPYC), summing to 2.0 min.", "r²SCAN single point with band energies (46 atoms, 128 k-points, bands at 40 k-points, spin-polarised): 88 s on 16 vCPUs (AMD EPYC).", "Together these used 2.9 vCPU-hours."]}}